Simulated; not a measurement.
{"formula": "Sc2MnC3", "space_group": "Pbam", "property": "relaxed structure and formation energy", "method": {"name": "r²SCAN", "program": "dft", "known_error": "On magnetic metals in our tests, it missed measured formation enthalpies by 0.08 eV per atom and volumes by 2% on average. Its competing phases and elements may have used any of our builds. Put on one zero, their energies agreed within 0.13 meV per atom in nine of ten, but about one magnetic run in fifty ended in another state."}, "notes": ["A learned potential took the relaxation's first steps, and DFT finished it. No distortion of lower symmetry was looked for, except any that an order of spins or orbitals brings, so the crystal may be unstable against one.", "The hull is built from a list of measured and predicted phases of these elements, in the same method. Most of those were relaxed by a learned potential and then loosely by DFT, which in a few left the potential's cell as it was.", "In our tests the cohesive energies of 22 transition metals missed by 0.4 eV per atom on average, and a compound carries its elements' errors in proportion.", "The states at the Fermi level are averaged over about 0.1 eV.", "A label such as Sc1 counts that element's sites, in the structure's order.", "The formation energy is relative to hcp Sc (ferromagnetic in r²SCAN, unlike the real metal; the moments lower that metal by about 40 meV per Sc atom), antiferromagnetic δ-Mn (lower in r²SCAN than its usual form) and graphite.", "Our list of phases has no other structure of this formula, so none was compared.", "r²SCAN can give a metal moments that are too large, or that the real one lacks, and can choose the wrong order."], "caution": "Some of these results are doubtful; see the notes after them.", "structure": {"cell": {"a": 5.813, "b": 14.007, "c": 3.301}, "sites": [["Sc", "2a", 0, 0, 0], ["Sc", "2d", 0, 0.5, 0.5], ["Sc", "4g", 0.1127, 0.3113, 0], ["Mn", "4h", 0.2, 0.1556, 0.5], ["C", "4g", 0.1802, 0.5896, 0], ["C", "4h", 0.1116, 0.7807, 0.5], ["C", "4h", 0.1461, 0.882, 0.5]], "relaxed_in": "r²SCAN", "before_relaxation": {"source": "a guess, made by putting other elements into another crystal's structure, and relaxing or resizing it with learned potentials", "space_group": "Pbam", "cell": {"a": 5.808, "b": 14.042, "c": 3.283}, "sites": [["Sc", "2a", 0, 0, 0], ["Sc", "2d", 0, 0.5, 0.5], ["Sc", "4g", 0.1179, 0.3121, 0], ["Mn", "4h", 0.205, 0.1555, 0.5], ["C", "4g", 0.1813, 0.5902, 0], ["C", "4h", 0.1027, 0.7808, 0.5], ["C", "4h", 0.1421, 0.8826, 0.5]]}}, "values": {"formation_energy_eV_per_atom": -0.475, "energy_above_hull_meV_per_atom": 24, "cohesive_energy_eV_per_atom": 6.16, "band_gap_eV": 0.0, "states_at_fermi_level_per_eV_per_atom": 0.27, "unenhanced_sommerfeld_coefficient_mJ_per_K2_per_mol_of_atoms": 0.65, "density_g_per_cm3": 4.47, "volume_Å3_per_atom": 11.2, "magnetic_order": "antiferromagnetic", "kind_of_order_is_decided_in_this_method": true, "net_moment_μB_per_formula_unit": 0.0, "dimensions_of_bonding": 3, "is_polar": false, "nearest_neighbours_Å": {"C–C": 1.43, "Mn–C": 2.02, "Sc–C": 2.2}, "neighbours": {"Sc1": "6 C (2 at 2.24 and 4 at 2.49 Å), 4 Mn at 2.97 Å and 8 Sc (2 at 3.30, 4 at 3.34 and 2 at 3.47 Å) [ScC₆ octahedron, uneven bonds, angles 83 to 97°]", "Sc2": "6 C (4 at 2.32 and 2 at 2.64 Å), 2 Mn at 2.79 Å and 10 Sc (4 at 3.18, 2 at 3.30 and 4 at 3.34 Å) [ScC₆ octahedron, uneven bonds]", "Sc3": "7 C at 2.20 to 2.47 Å, 4 Mn (2 at 2.78 and 2 at 2.95 Å) and 7 Sc at 3.18 to 3.47 Å", "Mn": "5 C (3 at 2.02, 1 at 2.07 and 1 at 2.08 Å) and 7 Sc at 2.78 to 2.97 Å", "C1": "2 Mn at 2.02 Å and 4 Sc (1 at 2.20, 1 at 2.24 and 2 at 2.32 Å)", "C2": "1 C at 1.43 Å, 2 Mn at 2.02 and 2.07 Å and 4 Sc (2 at 2.34 and 2 at 2.47 Å)", "C3": "1 C at 1.43 Å, 1 Mn at 2.08 Å (C–C–Mn 67°) and 5 Sc (2 at 2.38, 2 at 2.49 and 1 at 2.64 Å)"}, "shortest_distances_of_other_pairs_Å": {"Mn–Mn": 3.3}, "lowest_mixture_of_other_formulas": [{"formula": "Sc3MnC4", "space_group": "Immm", "share_of_atoms": 0.889, "formation_energy_eV_per_atom": -0.554, "structure_is_by_analogy": true}, {"formula": "Mn2C", "space_group": "Pnnm", "share_of_atoms": 0.083, "formation_energy_eV_per_atom": -0.077, "structure_is_by_analogy": true}, {"formula": "C", "share_of_atoms": 0.028}], "energy_above_that_mixture_meV_per_atom": 24}, "notes_on_the_results": {"notes": ["Through its 6 C, Sc1 shares edges with 8 Sc and 4 Mn, and corners with 6 Sc (Sc–C–Sc 160 to 175°). Through its 6 C, Sc2 shares edges with 10 Sc and 2 Mn, and corners with 6 Mn. Through its 7 C, Sc3 shares faces with 2 Sc, edges with 5 Sc and 6 Mn, and corners with 7 Sc. Through its 5 C, Mn shares edges with 9 Sc, and corners with 3 Sc and 4 Mn (Mn–C–Mn 110 to 148°).", "The relaxed crystal is itself among the listed phases, one built by analogy with a form of Sc₂CrC₃.", "In its magnetic order, a distortion shifts atoms by up to 0.01 Å, which is averaged out in the structure that is given."]}, "run_times": {"relaxation_and_ground_state": ["The learned potential PET-OMat, first guess at the structure, which DFT may not use (24 atoms): 8 s on 4 vCPUs (AMD EPYC).", "r²SCAN single point (24 atoms, 36 k-points, spin-polarised): 22 s on 4 vCPUs (AMD EPYC).", "r²SCAN single point, 29 runs: from 5 s (24 atoms, 160 k-points, light settings) to 84 s (48 atoms, 240 k-points, spin-polarised) on 16 vCPUs (AMD EPYC), summing to 14 min.", "r²SCAN relaxation, 4 runs (spin-polarised): from 33 s (24 atoms, 144 k-points, 7 steps) to 68 s (48 atoms, 80 k-points, 6 steps) on 16 vCPUs (AMD EPYC), summing to 3.4 min.", "r²SCAN single point with band energies (48 atoms, 240 k-points, bands at 146 k-points, spin-polarised): 3.1 min on 16 vCPUs (AMD EPYC).", "Together these used 5.5 vCPU-hours."]}}